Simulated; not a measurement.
{"formula": "Sr6PdP", "space_group": "C2/m", "property": "Bader charges", "method": {"name": "r²SCAN+rVV10, with Bader's analysis of the density", "program": "our DFT code", "known_error": "In our tests on over 100 crystals, our DFT code's and VASP's mean charges of an element differed by 0.01 e in the median, and by about 0.3 e at most, in perchlorates, where our DFT code's match a calculation with all the electrons."}, "notes": ["Sites are numbered by element in the order of the structure's list, and are given only where an element's atoms differ by 0.05 e or more.", "A Bader charge is not an oxidation state: in a salt it's usually smaller, and in an alloy it also counts how the atoms share the space.", "Our own script averages the atoms' charges, and gives any maximum of the density on a bond between two like atoms of a non-metal or metalloid to those atoms.", "The remaining notes are on the crystal's structure and ground state.", "r²SCAN+rVV10 can give a metal moments that are too large, or that the real one lacks, and can choose the wrong order."], "caution": "Some of these results are doubtful; see the notes after them.", "structure": {"cell": {"a": 7.542, "b": 13.03, "c": 7.502, "beta": 108.66}, "sites": [["Sr", "4i", 0.2497, 0, 0.7427], ["Sr", "8j", 0.2469, 0.3423, 0.7509], ["Pd", "2a", 0, 0, 0], ["P", "2d", 0, 0.5, 0.5]], "relaxed_in": "r²SCAN+rVV10", "starting_structure": "a calculated one from the Alexandria database"}, "values": {"mean_charges_e": null}, "ground_state": {"method": "r²SCAN+rVV10", "program": "our DFT code", "energy_above_hull_meV_per_atom": 76, "magnetic_order": "ferromagnetic", "kind_of_order_is_decided_in_this_method": false}, "notes_on_the_results": {"notes": ["A run for this analysis departs from the ground state's: a moment differs by 0.84 μB. So one of the two isn't converged, or they are in different states. For that reason its figures, which follow, don't count as the crystal's values.", "Bader charges, in e, as each element's mean: Sr +0.78, Pd −2.48 and P −2.19.", "Where an element's atoms differ, their charges by site are: Sr1 +0.43 and Sr2 +0.95.", "The atoms' regions have mean volumes, in Å³, of: Sr 40.4, Pd 60.5 and P 46.1.", "The remaining notes are on the crystal's structure and ground state.", "The magnetic order is undecided, since no order with opposed spins was tried."]}, "run_times": {"this_property": ["Our DFT code, r²SCAN+rVV10 single point with Bader charges, 2 runs (8 atoms, 288 k-points, spin-polarised): 1.7 to 2.5 min each on 16 vCPUs (AMD EPYC)."]}}